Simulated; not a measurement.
{"formula": "La2NiRh", "space_group": "P2_1/m", "property": "electric field gradients and quadrupole couplings", "method": {"name": "r²SCAN", "program": "our DFT code", "known_error": "In our tests on 74 crystals, 83 quadrupole couplings of various elements lay typically 10% from the measured ones, and within 25% four times in five, though small ones can be far off."}, "notes": ["The gradients are for atoms at rest. Vzz is the tensor's principal value of largest size. A coupling is the size of eQVzz/h, for the isotope's tabulated quadrupole moment Q (Stone, IAEA, INDC(NDS)-0833, 2021). A site's number counts its element's sites in the structure's order.", "The gradient at Ni is less sure than the known error says. In our repeats of gradients over 0.3 × 10²¹ V/m² that passed our other checks, our DFT code's and VASP's sizes differed by over a quarter at 17 of 48 sites of Ni and 12 of 44 of Ir, against 4% of all others."], "caution": "Some of these results are doubtful; see the notes after them.", "values": {"sites": {"La1": {"Vzz_1e21_V_per_m2": -2.94, "asymmetry": 0.24, "Vzz_axis": "at 45° to its shortest bond (to Ni)", "isotope": "139La", "quadrupole_coupling_size_MHz": 14.7, "highest_NQR_line_MHz": 3.12}, "La2": {"Vzz_1e21_V_per_m2": -3.17, "asymmetry": 0.61, "Vzz_axis": "towards a neighbouring Rh", "isotope": "139La", "quadrupole_coupling_size_MHz": 15.8, "highest_NQR_line_MHz": 3.25}, "Ni": {"Vzz_1e21_V_per_m2": 3.94, "asymmetry": 0.35, "isotope": "61Ni", "quadrupole_coupling_size_MHz": 15.4, "highest_NQR_line_MHz": 7.87}, "Rh": {"Vzz_1e21_V_per_m2": 5.73, "asymmetry": 0.94}}}, "structure": {"cell": {"a": 6, "b": 4.161, "c": 7.875, "beta": 109.17}, "sites": [["La", "2e", 0.23, 0.25, 0.4324], ["La", "2e", 0.2289, 0.25, 0.9331], ["Ni", "2e", 0.6573, 0.25, 0.7912], ["Rh", "2e", 0.6703, 0.25, 0.2889]], "relaxed_in": "r²SCAN", "starting_structure": "a calculated one from the Alexandria database"}, "ground_state": {"method": "r²SCAN", "program": "our DFT code", "energy_above_hull_meV_per_atom": 8, "magnetic_order": "none"}, "notes_on_the_results": {"notes": ["At Ni and Rh, a coarser mesh of k-points may change the gradient by up to a quarter, or by 0.04 × 10²¹ V/m² where it is small.", "Where the asymmetry is near 1, Vzz's sign and axis say little.", "The remaining notes are on the crystal's structure and ground state.", "Only estimates put some other structures of this formula higher, so one may still be lower. They rest partly on a stored DFT result in our DFT code's r²SCAN+rVV10, shifted by a fit to the scale of our DFT code's r²SCAN, and partly on a structure that a learned potential relaxed, and DFT didn't."]}, "run_times": {"this_property": ["Our DFT code, r²SCAN single point with electric field gradients, 2 runs (8 atoms): 21 s (1,008 k-points) and 47 s (2,160 k-points) on 16 vCPUs (AMD EPYC)."]}}